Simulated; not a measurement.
{"formula": "NH4Cl", "space_group": "P-43m", "property": "relaxed structure and ground state", "method": {"name": "RPBE", "program": "dft", "in_general": "The crystal is relaxed with density functional theory in a plane-wave PAW code, using RPBE, a GGA functional, with spin. DFT starts from a learned potential's guess (PET-MAD or PET-OMat) where that lies near the starting structure, and from the starting structure too where the guess goes far. A few collinear magnetic orders are tried wherever a moment survives, and the relaxation keeps the starting symmetry unless such an order lowers it. All this is at 0 K, for perfectly ordered crystals, without zero-point energy, spin–orbit coupling, a Hubbard U or long-range dispersion forces.", "caveats": ["At room temperature it is cubic, with its NH₄ ions in two orientations at random. This is the cubic form that it takes when cold, in which they all have the same."]}, "structure": {"cell": {"a": 4.013}, "sites": [["N", "1a", 0, 0, 0], ["H", "4e", 0.1493, 0.1493, 0.1493], ["Cl", "1b", 0.5, 0.5, 0.5]], "relaxed_in": "RPBE", "starting_structure": "a calculated one from the Materials Project", "before_relaxation": {"space_group": "P-43m", "cell": {"a": 3.809}, "sites": [["N", "1a", 0, 0, 0], ["H", "4e", 0.1567, 0.1567, 0.1567], ["Cl", "1b", 0.5, 0.5, 0.5]]}}, "values": {"volume_Å3_per_atom": 10.77, "density_g_per_cm3": 1.37, "formation_energy_eV_per_atom": -0.503, "band_gap_eV": 4.7, "least_direct_gap_eV": 4.74, "magnetic_order": "none"}, "notes_on_the_results": {"notes": ["Relaxed NH₄Cl: space group P-43m, 6 atoms in the primitive cell, 10.77 Å³ per atom, 1.37 g/cm³", "Neighbours: N has 4 H at 1.04 Å. H has 1 N at 1.04 Å, and faces 1 Cl at 2.44 Å (N–H···Cl 180°). Cl has 4 H at 2.44 Å.", "The strongest bonds, judged by their lengths, form separate NH₄ groups and single Cl atoms, and the shortest contact between those is H–Cl at 2.44 Å. Between atoms other than H it is N–Cl at 3.48 Å.", "Formation energy: −0.503 eV per atom, from N₂ molecules, H₂ molecules and Cl₂ molecules.", "Magnetism: no moments survive from a start with parallel spins.", "Band gap (RPBE): 4.70 eV, indirect, from M to Γ. The least direct gap is 4.74 eV, at Γ."]}, "run_times": {"this_calculation": ["RPBE single point (6 atoms, 256 k-points, spin-polarised): 5 s on 4 vCPUs (Intel Xeon).", "RPBE relaxation, 2 runs (6 atoms): 3 s (9×9×9 k-mesh, 2 steps) and 4 s (256 k-points, 8 steps) on 4 vCPUs (AMD EPYC).", "RPBE single point with band energies, 2 runs (6 atoms, 128 k-points): 3 s (bands at 45 k-points) and 4 s (bands at 6 k-points) on 4 vCPUs.", "Together these used 76 vCPU-seconds."]}}